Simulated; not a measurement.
{"formula": "Ru2FeSi", "space_group": "P4/mmm", "property": "magnetic ground state among collinear orders", "method": {"name": "r²SCAN", "program": "dft", "known_error": "On metals of V to Ni other than oxides and halides in our tests, it told rightly whether a magnet has a net moment or is an antiferromagnet in 82 of 96, made strong magnets' net moments 14% too large on average, and gave moments to 13 of 22 that have no magnetic order. Its competing phases and elements may have used any of our builds. Put on one zero, their energies agreed within 0.13 meV per atom in nine of ten, but about one magnetic run in fifty ended in another state."}, "notes": ["The moments are spins alone, and a site's is that within a sphere whose radius is about 0.4 of its atom's shortest bond.", "r²SCAN puts the magnetic metals Cr, Fe and Co too low in energy beside many of their compounds, so one that has been made can seem unstable, most of all where that element is among its competing phases.", "Plain r²SCAN's moments in the antiferromagnetic metals that we tested were about right where the measured ones are large, but 1 to 2 μB too high where those are about 2 μB or less. Plain r²SCAN also gives moments, small or large, to many metals that have no magnetic order."], "caution": "Some of these results are doubtful; see the notes after them.", "values": {"magnetic_order": "antiferromagnetic", "kind_of_order_is_decided_in_this_method": true, "net_moment_μB_per_formula_unit": 0.0, "site_moments_μB": {"Ru": [0.48, -0.48], "Fe": [3.32, -3.32]}, "list_of_orders": [{"order": "the ground state's order (spins opposed in none of the Fe–Fe pairs at 2.94 Å and 1/3 at 5.89 Å)", "energy_meV_per_magnetic_atom": -44}, {"order": "parallel spins", "energy_meV_per_magnetic_atom": 0}, {"order": "spins opposed in half of the Fe–Fe pairs at 2.94 Å and 1/3 at 5.89 Å", "energy_meV_per_magnetic_atom": 18.3}, {"order": "spins opposed in all of the Fe–Fe pairs at 2.94 Å and 1/3 at 5.89 Å", "energy_meV_per_magnetic_atom": 22}]}, "structure": {"cell": {"a": 2.947, "c": 5.865}, "sites": [["Ru", "2g", 0, 0, 0.2628], ["Fe", "1c", 0.5, 0.5, 0], ["Si", "1d", 0.5, 0.5, 0.5]], "relaxed_in": "r²SCAN", "starting_structure": "a calculated one from the Open Quantum Materials Database"}, "ground_state": {"method": "r²SCAN", "program": "dft", "energy_above_hull_meV_per_atom": 71}, "notes_on_the_results": {"notes": ["By their coarse meshes of k-points, the list's energies can be several meV off.", "The crystal lies 71 meV per atom above another structure of this formula, one from the Materials Project in space group Fm-3m.", "Spins are parallel out to 4.17 Å, and opposed in all of the Fe–Fe pairs at 5.86 Å and in none at 5.89 Å. The spins form alternating (001) layers, 5.9 Å apart.", "This is the lowest state found from nine collinear starts. The list's distances and energies, per Fe, are from rougher runs with fewer k-points, on the structure relaxed from parallel spins. With the two compared states relaxed and with the full k-points, this state lies 49 meV per Fe below parallel spins. The list leaves out further states, from +32 up."]}}